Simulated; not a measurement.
{"fragment": "CH3CHOH", "formula": "C2H5O", "covered_by": "PF3*, 3 in the cell, or 3.0 a nm²", "face": "Rh(111)", "about": "Part of a network of reactions for the thermal atomic layer deposition of Rh on itself. The slab was cut from the crystal at rev-vdW-DF2's lattice (a = 3.811 Å), and is 6.6 Å thick, with its lowest 50% of atoms held. In rev-vdW-DF2's tests of this slab with Cl, CO and an adatom, a finer k-mesh than the energies' moved an energy of adsorption by up to 0.01 eV (0.6%), a wider cell (where the site was the same) by 0.04 eV (2.1%), and more held layers by 0.06 eV (3.0%), where the percentages are of those energies' mean size. The clean slab has no moment in rev-vdW-DF2, but r²SCAN+rVV10 has a magnetic state that is 3 meV an atom lower, which isn't used.", "method": "Plane-wave PAW DFT in our DFT code. rev-vdW-DF2 made the structures and vibrations, from starts that learned potentials proposed, and r²SCAN+rVV10, optB88-vdW and RPBE are single points on those structures. optB88-vdW is close kin to rev-vdW-DF2, so their agreement shows little. RPBE has no dispersion, so it binds large fragments too weakly, to the slab and to each other. A star marks what is adsorbed. Energies are electronic, with no zero-point energy unless they say so. PET-MAD ran with D3 dispersion. The slab is Rh64, with its lowest 32 atoms held, in a cell of 1.01 nm² by 25 Å, with a dipole correction. Its k-mesh is 2×2 shifted for structures and 3×3 shifted for energies, which are extrapolated from a Gaussian smearing of 0.2 eV. Each energy had a search for lower electronic states. rev-vdW-DF2's also tested for a magnet, and the other methods have spin only where it found one. In a bond or a structure the slab's atoms are marked (s) and the layer's (l), and z is from the slab's highest atom under the layer alone. Atoms count as bonded within 1.22 times the sum of their covalent radii plus 0.1 Å, and hollows of different stacking aren't told apart. Wavenumbers are with the slab held still, so by the reduced mass the stretch of a bond to one of its atoms is too low, by up to about half where that atom is much the lighter. The layer is held still too, so the stretch of a heavy atom's bond to one of its light atoms can be several times too low. The layer's copies are spectators, and whatever the equation names is added to them. Every structure has that same count, which stay whole on the slab but are arranged anew, and its energy is taken against the layer alone, as its own search arranged it, which needn't be the lowest way. What is added can squeeze the spectators into the rest of a small cell, which can cost more than on a wide face at this coverage. Only a metal atom that is added, bare or in a complex, may bond to spectators, and not if one of its ligands is their like. Any other bond to one counts as another species, and so as another step. Whether such a layer would form, or last at a process's temperature, isn't tested here.", "the_layer_alone_in_rev-vdW-DF2": {"copies_by_their_bonds": {"P to 1 Rh": 3}}, "known_errors": ["Against 9 binding energies of H, O and small molecules on Ru, Rh and Ir, derived from measurements, the mean absolute error was 0.33 eV (29% of the mean size) in rev-vdW-DF2, 0.49 (43%) in r²SCAN+rVV10, 0.33 (29%) in optB88-vdW and 0.29 (25%) in RPBE. In rev-vdW-DF2, all of them were too strong. RPBE's error is mostly that of NH₃ and two alkanes, which it binds too weakly or not at all. In rev-vdW-DF2, 7 differences between them of over 0.2 eV (0.61 on average) were 25% off, and 100% had the right sign. So rev-vdW-DF2 missed our pass mark (0.2 eV and 25%, with differences under 50% off and 85% right in sign). Trends between faces are barely tested. No measured case had a halogen, a precursor or a large ligand, or was on Mo or a compound.", "That check is of clean faces. Among spectators only two values were checked, water's binding among O on Ru and CO's barrier to burning among O on Rh (with 0.44 of a layer, against the measured 0.5), and the mean absolute error was 0.18 eV (20% of the mean size) in rev-vdW-DF2, 0.33 (37%) in r²SCAN+rVV10, 0.18 (21%) in optB88-vdW and 0.27 (30%) in RPBE. These are too few for a pass.", "A lower arrangement may exist. A fragment that is no step's reactant has seldom had such a start.", "Of 161 random states and tops on covered faces, a search twice as long from another seed found one lower by over 0.1 eV for 29 (18%), by 1.12 eV at most, and only a higher one for 25. It found one for 1 of the 2 that had none.", "In 14 random cases with no spin in the narrower cells, VASP's r²SCAN+rVV10 gave the saddles' heights over their two ends within 0.008 eV of this program's on average (1.0% of their mean size), and 0.04 eV at worst."], "search": "The learned potential PET-MAD relaxed 72 starts, and then 32 changes to the lowest. Some were set aside, as it broke up (5 starts). Another learned potential relaxed the lowest again. DFT relaxed 5 of the proposed structures.", "reaction": "2 CH4(g) + H2O(g) → CH3CHOH* + 2.5 H2(g)", "its_energy_eV": {"covered": {"rev-vdW-DF2": 1.13, "r²SCAN+rVV10": 1.14, "optB88-vdW": 1.03, "RPBE": 2.47, "range": "1.44 eV, 100% of their mean size (0.11 eV without RPBE)", "signs": "agree"}, "clean": {"rev-vdW-DF2": 1.3, "r²SCAN+rVV10": 1.3, "optB88-vdW": 1.25, "RPBE": 2.47}}, "rise_from_the_clean_face_eV": {"rev-vdW-DF2": -0.16, "r²SCAN+rVV10": -0.16, "optB88-vdW": -0.22, "RPBE": 0.0, "range": "0.22 eV, 163% of their mean size (0.06 eV without RPBE)", "signs": "too near zero to tell"}, "in_rev-vdW-DF2": {"bonded": "C to 1 Rh; O to 1 Rh", "bonded_on_the_clean_face": "C to 1 Rh; O to 1 Rh", "bonds_to_the_slab_Å": {"C5–Rh(s)": [2.08], "O7–Rh(s)": [2.25]}, "own_bonds_Å": {"C1–H2": 1.11, "C1–H3": 1.1, "C1–H4": 1.1, "C1–C5": 1.51, "C5–H6": 1.1, "C5–O7": 1.46, "O7–H8": 0.98}, "bader_charge_e": 0.01, "bader_charges_e": {"C1": 0.01, "H2": 0.02, "H3": 0.02, "H4": 0.04, "C5": 0.31, "H6": 0.05, "O7": -1.0, "H8": 0.58}, "work_function_eV": {"the_layer_alone": 5.61, "with_it": 5.17}, "wavenumbers_cm-1": "81 114 137 213 242 288 415 491 576 766 901 992 1024 1102 1215 1322 1346 1414 1418 2900 2935 2966 3020 3518", "to_the_nearest_spectators_Å": ["H8–F(l) 2.32", "H6–F(l) 2.88", "O7–P(l) 3.46"], "structure_Å": "C1 0.00 0.00 2.89; H2 -0.28 0.25 3.92; H3 0.86 0.63 2.60; H4 0.32 -1.05 2.87; C5 -1.18 0.19 1.96; H6 -2.04 -0.44 2.24; O7 -1.70 1.55 2.04; H8 -0.97 2.16 2.28; Rh(s) -0.79 -0.25 -0.03; Rh(s) -2.11 2.05 -0.12; F(l) 0.87 3.42 2.91; F(l) -4.82 -0.14 2.93; P(l) -3.56 4.47 2.14"}, "run_times": ["a search for a fragment's layers with the learned potential PET-MAD (96 atoms): 1,648 s on 16 vCPUs (AMD EPYC).", "anneals by molecular dynamics, and relaxations with a learned potential, and not DFT (76 atoms): 96 s on one shared H100.", "relaxations with a learned potential, and not DFT, 2 runs (76 to 84 atoms): 1 to 3 s each on one shared H100.", "rev-vdW-DF2 relaxation of a slab in our DFT code, 9 runs (76 to 84 atoms): 60 to 223 s each on 16 vCPUs (AMD EPYC, Intel Xeon).", "rev-vdW-DF2 single point on a slab in our DFT code, with a search for lower electronic states, 4 runs (76 to 84 atoms): 34 to 357 s each on 16 vCPUs (AMD EPYC).", "a search for a fragment's poses with the learned potential PET-MAD (72 atoms): 464 s on 16 vCPUs (AMD EPYC).", "a search for a fragment's poses among spectators with the learned potential PET-MAD (84 atoms): 335 s on 16 vCPUs (Intel Xeon).", "r²SCAN+rVV10 single point on a slab in our DFT code, with a search for lower electronic states, 2 runs (76 to 84 atoms): 227 to 259 s each on 16 vCPUs (AMD EPYC, Intel Xeon).", "optB88-vdW single point on a slab in our DFT code, with a search for lower electronic states, 2 runs (76 to 84 atoms): 75 to 82 s each on 16 vCPUs (AMD EPYC).", "RPBE single point on a slab in our DFT code, with a search for lower electronic states, 2 runs (76 to 84 atoms): 60 to 63 s each on 16 vCPUs (AMD EPYC).", "rev-vdW-DF2 force constants of an adsorbate by finite differences in our DFT code, 2 runs (84 atoms): 422 to 538 s each on 16 vCPUs (AMD EPYC, Intel Xeon)."]}